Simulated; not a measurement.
{"formula": "Y6RhSe3S2", "space_group": "C2/m", "property": "electric field gradients and quadrupole couplings", "method": {"name": "r²SCAN", "program": "dft", "known_error": "In our tests on 74 crystals, 83 quadrupole couplings of various elements lay typically 10% from the measured ones, and within 25% four times in five, though small ones can be far off."}, "notes": ["The gradients are for atoms at rest. Vzz is the tensor's principal value of largest size. A coupling is the size of eQVzz/h, for the isotope's tabulated quadrupole moment Q (Stone, IAEA, INDC(NDS)-0833, 2021). A site's number counts its element's sites in the structure's order."], "caution": "Some of these results are doubtful; see the notes after them.", "structure": {"cell": {"a": 17.734, "b": 3.965, "c": 8.14, "beta": 103.81}, "sites": [["Y", "4i", 0.162, 0, 0.092], ["Y", "4i", 0.1698, 0, 0.5712], ["Y", "4i", 0.4974, 0, 0.7696], ["Rh", "2a", 0, 0, 0], ["Se", "2c", 0, 0, 0.5], ["Se", "4i", 0.3299, 0, 0.1701], ["S", "4i", 0.3308, 0, 0.6631]], "relaxed_in": "r²SCAN", "starting_structure": "a calculated one from the Alexandria database"}, "values": {"sites": {"Y1": {"Vzz_1e21_V_per_m2": -5.64, "asymmetry": 0.14}, "Y2": {"Vzz_1e21_V_per_m2": 1.0, "asymmetry": 0.24}, "Y3": {"Vzz_1e21_V_per_m2": 3.26, "asymmetry": 0.57}, "Rh": {"Vzz_1e21_V_per_m2": -11.4, "asymmetry": 0.2}, "Se1": {"Vzz_1e21_V_per_m2": 2.61, "asymmetry": 0.05}, "Se2": {"Vzz_1e21_V_per_m2": 1.47, "asymmetry": 0.61}, "S": {"Vzz_1e21_V_per_m2": -0.27, "asymmetry": 0.62, "Vzz_axis": "at 64° to its shortest bond (to Y)", "isotope": "33S", "quadrupole_coupling_size_MHz": 0.451, "highest_NQR_line_MHz": 0.239}}}, "ground_state": {"method": "r²SCAN", "program": "dft", "energy_above_hull_meV_per_atom": 9, "magnetic_order": "none"}, "notes_on_the_results": {"notes": ["By Löwdin's projections, S's p orbital along the axis of Vzz holds 1.57 electrons, and the two across it 1.58 each on average. These counts move charge from anions to cations, so they compare only between sites with like neighbours, and to about 0.03 electron. In our tests an imbalance of under 0.2 electron followed the gradient poorly.", "At Y1, Y2, Y3, Rh, Se1 and Se2, a coarser mesh of k-points may change the gradient by up to a quarter, or by 0.04 × 10²¹ V/m² where it is small."]}, "run_times": {"this_property": ["r²SCAN single point with electric field gradients, 2 runs (12 atoms): 17 s (405 k-points) and 22 s (756 k-points) on 16 vCPUs (AMD EPYC).", "r²SCAN single point (12 atoms, 405 k-points): 25 s on 16 vCPUs (AMD EPYC).", "Together these used 17 vCPU-minutes."]}}